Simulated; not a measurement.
{"material": "amorphous Hf₅₉Al₂₉Zr₁₂ oxide", "family": "optical oxide films and glasses", "design": {"base": "Hf", "second": "Al", "second_percent": 29, "third": "Zr", "third_percent": 12, "fourth": null, "fourth_percent": 0}, "nominal_atomic_percent": {"Al": 10.16, "Hf": 20.67, "O": 64.97, "Zr": 4.2}, "method": "One cell of this glass, which learned potentials quenched from the melt and DFT then relaxed. One cell's values scatter about the glass's. Springs kept the hot anions from pairing. So fast a quench leaves more disorder than a real glass has, and the composition may really crystallise or unmix. VASP then calculated the cells in r²SCAN+rVV10 at one k-point, without spin. A learned potential proposes how the ions follow a strain or a field, and directions in which it slides are pinned. That can leave one cell's modulus a fifth too high. The moduli are Voigt's averages, an upper bound. Neighbours are counted within 1.32 times the cation's usual distance to its three nearest anions, and their means are over the cations. The mean bond length averages each kind of bond's median. The formation energy is from the elements' crystals and molecules, with no correction. The electrons' responses are plain r²SCAN's. The spectrum is of independent electrons on a finer mesh, with the empty bands raised by HSE06's shift. Tauc's line is fitted where α is 30,000 to 200,000 per cm, and no gap is given where it ends well below the cells' lowest transitions. The index is at 633 nm, from ε∞ in a finite field, with that spectrum's dispersion.", "check_against_measurements": {"summary": "Against measurements on dense films and bulk glasses of oxides and oxynitrides, this method's mean error, and its root-mean-square error in a change, were: density 1% low and 5% (45 cases); Young's modulus 18% low and 21% (29 cases); index 1% high and 3% (34 cases); dielectric constant κ 3% low and 37% (76 cases); Tauc gap 13% low and 23% (31 cases, and 1 with no value). Over amorphous materials of all sorts, they were 1% high and 2% for 50 bond lengths, and 1% high and 13% for 53 coordination numbers. No formation energy or thermal conductivity was compared.", "properties": {"density": {"bar": "met", "least_change_taken_as_resolved": "12%"}, "Young's modulus": {"bar": "missed, with an error in a change of 21% (23% among films), against a bar of 11% and 64% for predicting no change", "least_change_taken_as_resolved": "26%"}, "refractive index": {"bar": "missed, with an error in a change of 4.1% among films, against a bar of 3.5% and 19% for predicting no change", "least_change_taken_as_resolved": "7%"}, "dielectric constant κ": {"bar": "missed, with an error in a change of 37% (45% among films), against a bar of 15% and 90% for predicting no change", "least_change_taken_as_resolved": "57%"}, "Tauc gap": {"bar": "missed, with an error in a change of 23%, against a bar of 9% and 39% for predicting no change", "least_change_taken_as_resolved": "26%"}, "mean bond length": {"bar": "missed, with an error in a change of 2.7% among films, against a bar of 2% and 22% for predicting no change", "least_change_taken_as_resolved": "4%"}, "mean coordination number": {"bar": "missed, with an error in a change of 13% (15% among films), against a bar of 10% and 69% for predicting no change", "least_change_taken_as_resolved": "17%"}}}, "atoms_in_the_cell": {"Al": 10, "Hf": 21, "O": 65, "Zr": 4}, "density_g_per_cm3": 7.636, "youngs_modulus_gpa": 151.379, "mean_coordination": 5.943, "mean_bond_length_angstrom": 2.049, "formation_energy_ev_per_atom": -3.584, "static_dielectric_constant": 17.003, "refractive_index": 2.018, "tauc_gap_ev": 5.534, "bulk_modulus_gpa": 148.667, "shear_modulus_gpa": 56.897, "electronic_dielectric_constant": 3.962, "hse06_gap_between_levels_at_gamma_ev": 5.371, "failures": [], "structure_from_the_learned_potential": {"cubic_cell_side_angstrom": 10.594, "positions_angstrom": {"Al": [[2.193, 1.198, 2.295], [1.965, 7.929, 6.868], [3.714, 1.765, 10.338], [7.027, 1.503, 5.264], [9.707, 7.903, 8.464], [9.13, 5.355, 9.9], [10.013, 7.802, 1.025], [1.628, 6.895, 3.614], [6.132, 3.637, 0.173], [5.286, 2.394, 2.567]], "Hf": [[3.664, 9.094, 3.985], [10.587, 9.842, 3.115], [9.614, 7.582, 5.285], [1.692, 3.723, 4.598], [9.123, 2.135, 2.49], [1.348, 2.389, 7.472], [8.812, 10.244, 0.218], [7.312, 9.146, 3.222], [2.92, 4.116, 1.458], [0.096, 2.887, 10.345], [7.001, 5.119, 7.545], [4.788, 3.467, 5.724], [3.896, 0.373, 7.029], [6.68, 1.415, 8.411], [2.951, 7.78, 0.807], [1.61, 10.075, 9.377], [5.113, 10.064, 0.792], [9.014, 4.112, 5.196], [6.375, 5.388, 2.947], [6.921, 7.218, 0.323], [6.629, 8.751, 6.357]], "O": [[7.664, 7.839, 4.753], [2.637, 2.649, 3.212], [4.709, 4.118, 2.534], [9.084, 6.209, 0.911], [8.639, 5.753, 6.376], [2.125, 2.146, 0.683], [6.807, 10.321, 4.89], [2.67, 7.494, 5.288], [0.247, 7.714, 6.927], [8.512, 8.525, 7.212], [8.38, 2.224, 4.365], [2.531, 9.421, 7.667], [8.817, 8.199, 10.165], [3.437, 10.553, 5.233], [5.595, 10.02, 7.574], [4.968, 8.018, 0.221], [0.288, 3.558, 6.149], [0.376, 1.218, 2.725], [0.623, 0.789, 6.519], [4.222, 1.218, 1.691], [3.172, 7.481, 2.785], [3.156, 5.858, 0.259], [10.394, 9.538, 8.688], [5.33, 0.917, 9.945], [4.341, 3.392, 0.023], [8.229, 4.934, 3.459], [9.175, 8.298, 2.579], [9.471, 1.468, 0.511], [3.176, 4.791, 5.38], [6.737, 3.316, 9.117], [9.464, 3.828, 9.158], [5.396, 1.812, 6.823], [1.919, 5.131, 3.059], [0.081, 9.54, 0.888], [7.207, 3.592, 6.151], [7.04, 9.407, 0.883], [8.083, 0.22, 9.083], [2.803, 6.57, 7.694], [0.732, 8.332, 4.19], [5.043, 8.166, 5.215], [9.562, 9.759, 5.03], [10.571, 5.98, 4.369], [6.076, 6.952, 7.21], [0.529, 1.332, 9.082], [10.383, 6.35, 9.115], [1.002, 4.576, 0.659], [1.637, 3.857, 8.851], [6.374, 5.285, 0.808], [1.696, 7.946, 9.852], [3.128, 9.88, 0.214], [5.237, 9.587, 2.771], [5.56, 5.333, 4.783], [10.421, 3.533, 3.594], [2.187, 10.091, 2.81], [6.644, 7.266, 2.355], [0.851, 7.055, 1.802], [9.368, 3.722, 1.257], [6.73, 2.603, 1.56], [7.614, 6.033, 9.271], [7.973, 1.161, 6.782], [2.928, 2.443, 6.189], [5.648, 2.227, 4.268], [2.976, 1.196, 8.738], [5.011, 4.68, 7.302], [8.552, 0.112, 2.491]], "Zr": [[4.347, 6.405, 6.113], [9.55, 10.511, 6.964], [1.778, 5.801, 9.274], [10.298, 5.189, 2.322]]}}, "structure_relaxed_by_dft": {"cubic_cell_side_angstrom": 10.565, "positions_angstrom": {"Al": [[1.848, 1.165, 2.275], [1.99, 7.851, 6.885], [3.659, 1.681, 10.324], [7.117, 1.474, 5.224], [9.698, 7.756, 8.545], [9.036, 5.21, 10.09], [10.112, 7.947, 0.965], [1.797, 7.009, 3.486], [6.005, 3.713, 0.148], [5.288, 2.356, 2.566]], "Hf": [[3.774, 9.182, 4.065], [0.025, 9.926, 3.672], [9.566, 7.375, 5.488], [1.706, 3.739, 4.54], [8.78, 2.383, 2.386], [1.374, 2.346, 7.318], [8.832, 10.314, 0.475], [7.254, 9.199, 3.17], [2.873, 4.018, 1.428], [0.047, 2.897, 10.145], [7.03, 5.024, 7.597], [4.799, 3.414, 5.736], [4.026, 0.201, 7.225], [6.719, 1.422, 8.442], [3.057, 7.705, 0.713], [1.557, 10.024, 9.441], [5.134, 10.036, 0.763], [9.014, 4.065, 5.127], [6.313, 5.346, 2.904], [7.002, 7.247, 0.348], [6.738, 8.675, 6.338]], "O": [[7.78, 7.86, 4.681], [2.474, 2.632, 3.06], [4.642, 4.068, 2.545], [8.993, 6.436, 1.107], [8.598, 5.657, 6.411], [2.017, 1.943, 0.607], [6.833, 10.278, 4.87], [2.686, 7.591, 5.236], [0.345, 7.278, 7.051], [8.524, 8.367, 7.301], [8.535, 2.123, 4.411], [2.572, 9.336, 7.655], [8.874, 8.296, 10.149], [3.693, 0.044, 5.357], [5.764, 9.907, 7.641], [5.007, 7.987, 0.177], [0.304, 3.591, 6.044], [0.106, 1.113, 2.712], [0.552, 0.867, 6.269], [4.293, 1.234, 1.606], [3.276, 7.628, 2.721], [3.108, 5.762, 0.223], [10.565, 9.306, 8.445], [5.261, 0.868, 9.822], [4.238, 3.348, 10.552], [8.042, 4.482, 3.28], [9.289, 8.919, 2.341], [9.461, 1.616, 0.575], [3.247, 4.817, 5.255], [6.692, 3.348, 9.123], [9.374, 3.842, 8.968], [5.26, 1.843, 7.014], [1.868, 5.238, 3.088], [0.275, 9.651, 0.489], [7.194, 3.486, 6.154], [7.018, 9.321, 0.847], [8.188, 0.303, 9.206], [2.898, 6.494, 7.631], [0.543, 8.04, 4.184], [5.125, 8.129, 5.183], [9.586, 9.636, 5.354], [10.074, 5.782, 4.316], [6.15, 6.881, 7.159], [0.32, 1.264, 8.822], [10.348, 6.279, 9.404], [1.001, 4.431, 0.703], [1.565, 3.795, 8.766], [6.245, 5.342, 0.782], [1.817, 7.862, 9.728], [3.141, 9.82, 0.272], [5.244, 9.63, 2.757], [5.633, 5.284, 4.77], [10.404, 3.515, 3.383], [2.086, 10.167, 3.141], [6.695, 7.259, 2.399], [0.916, 7.121, 1.746], [9.19, 4.0, 0.938], [6.69, 2.735, 1.522], [7.652, 6.028, 9.313], [7.885, 1.052, 6.805], [2.863, 2.531, 5.999], [5.708, 2.191, 4.264], [2.878, 1.169, 8.713], [5.028, 4.658, 7.275], [7.958, 0.473, 2.356]], "Zr": [[4.405, 6.369, 6.076], [9.596, 0.029, 7.233], [1.772, 5.774, 9.174], [10.277, 5.248, 2.274]]}}, "run_times": ["melt and quench on the learned potential PET-MAD-S 1.6 (with VASP's single points, to correct its pressure), 6 runs (97 to 100 atoms): 6,528 to 9,343 s each on 4 vCPUs (AMD EPYC).", "r²SCAN+rVV10 relaxation in VASP, 6 runs (97 to 100 atoms): 247 to 728 s each on 16 vCPUs (AMD EPYC, Intel Xeon).", "r²SCAN response to a field in VASP, 4 runs (97 to 100 atoms): 731 to 1,712 s each on 16 vCPUs (AMD EPYC, Intel Xeon).", "r²SCAN+rVV10 force constants in VASP, 4 runs (97 to 100 atoms): 375 to 1,293 s each on 16 vCPUs (AMD EPYC, Intel Xeon).", "r²SCAN+rVV10 elastic constants in VASP, 6 runs (97 to 100 atoms): 806 to 2,188 s each on 16 vCPUs (AMD EPYC, Intel Xeon).", "HSE06 levels in VASP, 4 runs (97 to 100 atoms): 161 to 329 s each on 16 vCPUs (AMD EPYC).", "r²SCAN optical spectrum in VASP, 4 runs (97 to 100 atoms): 496 to 1,137 s each on 16 vCPUs (AMD EPYC)."]}